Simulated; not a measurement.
{"formula": "TiC", "space_group": "Fm-3m", "property": "relaxed structure and ground state", "method": {"name": "r²SCAN", "program": "VASP 6.6.1", "in_general": "The crystal is relaxed with density functional theory in VASP, a plane-wave PAW code, using r²SCAN, a meta-GGA functional, with spin. DFT starts from a learned potential's guess (PET-MAD or PET-OMat) where that lies near the starting structure, and from the starting structure too where the guess goes far. A few collinear magnetic orders are tried wherever a moment survives, and the relaxation keeps the starting symmetry unless such an order lowers it. All this is at 0 K, for perfectly ordered crystals, without zero-point energy, spin–orbit coupling, a Hubbard U or long-range dispersion forces. VASP gives the energies, forces and stresses, and our own optimiser moves the atoms and the cell, with the stress corrected for the finite cutoff."}, "values": {"volume_Å3_per_atom": 10.13, "density_g_per_cm3": 4.91, "formation_energy_eV_per_atom": -0.98, "cohesive_energy_eV_per_atom": 7.12, "band_gap_eV": 0.0, "magnetic_order": "none"}, "structure": {"cell": {"a": 4.328}, "sites": [["Ti", "4a", 0, 0, 0], ["C", "4b", 0.5, 0.5, 0.5]], "relaxed_in": "r²SCAN", "starting_structure": "a measured one from the Crystallography Open Database", "before_relaxation": {"space_group": "Fm-3m", "cell": {"a": 4.328}, "sites": [["Ti", "4a", 0, 0, 0], ["C", "4b", 0.5, 0.5, 0.5]]}}, "measured": ["Measured at an unlisted temperature: a = 4.328 Å (Acta Chemica Scandinavica A 32, 89, 1978; COD 9012564). The relaxed volume is the same."], "notes_on_the_results": {"notes": ["Relaxed TiC: space group Fm-3m, 2 atoms in the primitive cell, 10.13 Å³ per atom, 4.91 g/cm³", "Neighbours: Ti has 6 C at 2.16 Å and 12 Ti at 3.06 Å [TiC₆ octahedron]. C has 6 Ti at 2.16 Å.", "Formation energy: −0.980 eV per atom, from ω-Ti (space group P6/mmm, lower in r²SCAN than its usual form) and graphite (space group P6_3/mmc).", "Cohesive energy: 7.12 eV per atom, from free atoms. The elements' own are Ti 4.67, C 7.61.", "Magnetism: no moments. No lower state came from starting with parallel spins.", "Band gap (r²SCAN): none, so it is a metal. Its electrons could fill whole bands, but these overlap the next by at least 1.31 eV. The density of states at the Fermi level, averaged over about 0.1 eV, is 0.13 per eV per atom."]}, "run_times": {"this_calculation": ["VASP, r²SCAN single point, 3 runs (2 atoms, light settings): from 13 s (2,000 k-points) to 24 s (2,000 k-points, spin-polarised) on 4 vCPUs (Intel Xeon), summing to 54 s.", "The learned potential PET-OMat, finite-difference Hessian to precondition DFT's relaxation, 2 runs (2 atoms): 10 to 12 s each on 4 vCPUs.", "VASP, r²SCAN relaxation, 2 runs (2 atoms, 2 steps): 31 s (13×13×13 k-mesh) and 47 s (17×17×17 k-mesh) on 4 vCPUs (Intel Xeon).", "VASP, r²SCAN single point with band energies (2 atoms, 13×13×13 k-mesh, bands at 177 k-points): 25 s on 4 vCPUs (Intel Xeon).", "Together these used 12 vCPU-minutes."]}}